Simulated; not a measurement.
{"formula": "Cu3Mg(OH)6Cl2", "space_group": "R-3m", "property": "effective masses", "method": {"name": "r²SCAN without spin–orbit coupling or phonons, as the bare bands' conductivity masses, averaged over each edge's carriers at 300 K", "program": "The DFT code and BoltzTraP2 26.3.1"}, "notes": ["A carrier's mass is the harmonic mean over directions.", "The distance to the next band is the least at one k-point, among the states within 0.1 eV of the edge.", "The masses are averaged over magnetic domains.", "The moments are held in their order, which a real crystal may have lost at 300 K. Another order, even of nearly the same energy, can halve or double a heavy mass.", "Values are capped at 50 mₑ. A heavier mass is only rough, and the interpolation's noise can make it far too light.", "The remaining notes are on the crystal's structure and ground state.", "r²SCAN can choose the wrong magnetic order, or give one to a crystal that really has none."], "caution": "Some of these results are doubtful; see the notes after them.", "values": {"electron_mass_mₑ": 42, "electron_masses_by_direction_mₑ": {"in the ab plane": 35, "along c": "over 50"}, "electron_density_of_states_mass_mₑ": 19, "effective_density_of_conduction_states_at_300_K_per_cm3": 2.1e+21, "distance_to_the_next_conduction_band_of_its_spin_eV": 0.2, "hole_mass_mₑ": 13, "hole_masses_by_direction_mₑ": {"in the ab plane": 12, "along c": 16}, "hole_density_of_states_mass_mₑ": 9.4, "effective_density_of_valence_states_at_300_K_per_cm3": 7.3e+20, "distance_to_the_next_valence_band_of_its_spin_eV": 0.02}, "structure": {"cell": {"a": 6.869, "c": 13.799}, "sites": [["Cu", "9d", 0.5, 0, 0.5], ["Mg", "3a", 0, 0, 0], ["O", "18h", 0.1261, 0.8739, 0.1054], ["H", "18h", 0.1312, 0.8688, 0.5876], ["Cl", "6c", 0, 0, 0.311]], "relaxed_in": "r²SCAN", "starting_structure": "a calculated one from the Open Quantum Materials Database"}, "ground_state": {"method": "r²SCAN", "program": "dft", "energy_above_hull_meV_per_atom": 0, "magnetic_order": "antiferromagnetic"}, "notes_on_the_results": {"notes": ["Electrons: 35.1 mₑ in the ab plane and 73 along c, with a harmonic mean of 42.4. Their density-of-states mass, with all bands and valleys, is 19.1 mₑ. At the edge's own wavevector, the next band of its spin lies 0.27 eV higher. Among the states within 0.1 eV of the edge, that vertical distance falls to about 0.20 eV.", "The gap of these bands, 1.46 eV, is well under HSE06's, 3.96, but HSE06 can overstate the gaps of such compounds, so either may be the nearer.", "The magnetic cell is twice as large as the crystal's primitive cell. That folds the bands, so the next band can be the same one, brought from another wavevector.", "The remaining notes are on the crystal's structure and ground state.", "A non-collinear magnetic order, of which none was calculated, is likely to be lower.", "In its magnetic order, a distortion strains the crystal by up to 0.3% and shifts atoms by up to 0.02 Å, which is averaged out in the structure that is given.", "Without a U, the gap in r²SCAN of a compound with moments on an open d shell can be several times too narrow."], "on_the_method": {"known_error": "We have no test on magnets or on bands as narrow as its electrons' and holes', whose masses depend strongly on the functional, and whose real carriers often hop as small polarons."}}, "run_times": {"this_property": ["r²SCAN single point with band energies, 6 runs (36 atoms, 108 k-points, spin-polarised): from 31 s (bands at 44 k-points) to 7.4 min (bands at 320 k-points) on 16 vCPUs, summing to 20 min.", "BoltzTraP2, band interpolation and Boltzmann transport (36 atoms, 18 bands, 325 irreducible k-points): 8 s on 4 vCPUs (AMD EPYC).", "Together these used 5.4 vCPU-hours."]}}